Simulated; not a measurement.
{"formula": "Sr2RhPd4Sb3", "space_group": "P-4m2", "property": "electric field gradients and quadrupole couplings", "method": {"name": "r²SCAN", "program": "our DFT code", "known_error": "In our tests on 74 crystals, 83 quadrupole couplings of various elements lay typically 10% from the measured ones, and within 25% four times in five, though small ones can be far off."}, "notes": ["The gradients are for atoms at rest. Vzz is the tensor's principal value of largest size. A coupling is the size of eQVzz/h, for the isotope's tabulated quadrupole moment Q (Stone, IAEA, INDC(NDS)-0833, 2021). A site's number counts its element's sites in the structure's order.", "Spin–orbit coupling is left out, which can move the gradients at and beside Sb. In our tests it moved some heavy elements' by next to nothing, and Bi's in Bi₂Se₃ by over half."], "caution": "Some of these results are doubtful; see the notes after them.", "structure": {"cell": {"a": 4.436, "c": 11.192}, "sites": [["Sr", "2g", 0, 0.5, 0.2411], ["Rh", "1a", 0, 0, 0], ["Pd", "1c", 0.5, 0.5, 0.5], ["Pd", "1d", 0, 0, 0.5], ["Pd", "2g", 0, 0.5, 0.8643], ["Sb", "1b", 0.5, 0.5, 0], ["Sb", "2g", 0, 0.5, 0.6317]], "relaxed_in": "r²SCAN", "starting_structure": "a calculated one from the Alexandria database"}, "values": {"sites": {"Sr": {"Vzz_1e21_V_per_m2": -1.26, "asymmetry": 0.59, "isotope": "87Sr", "quadrupole_coupling_size_MHz": 9.27, "highest_NQR_line_MHz": 1.5}, "Rh": {"Vzz_1e21_V_per_m2": -0.68, "asymmetry": 0.0}, "Pd1": {"Vzz_1e21_V_per_m2": 1.55, "asymmetry": 0.0, "isotope": "105Pd", "quadrupole_coupling_size_MHz": 24.7, "highest_NQR_line_MHz": 7.41}, "Pd2": {"Vzz_1e21_V_per_m2": 2.49, "asymmetry": 0.0, "isotope": "105Pd", "quadrupole_coupling_size_MHz": 39.8, "highest_NQR_line_MHz": 11.9}, "Pd3": {"Vzz_1e21_V_per_m2": -1.99, "asymmetry": 0.46, "isotope": "105Pd", "quadrupole_coupling_size_MHz": 31.8, "highest_NQR_line_MHz": 9.19}, "Sb1": {"Vzz_1e21_V_per_m2": -5.27, "asymmetry": 0.0, "Vzz_axis": "along c", "isotope": "121Sb", "quadrupole_coupling_size_MHz": 69.2, "highest_NQR_line_MHz": 20.8}, "Sb2": {"Vzz_1e21_V_per_m2": 1.14, "asymmetry": 0.6, "Vzz_axis": "at right angles to c", "isotope": "121Sb", "quadrupole_coupling_size_MHz": 14.9, "highest_NQR_line_MHz": 4.23}}}, "ground_state": {"method": "r²SCAN", "program": "our DFT code", "energy_above_hull_meV_per_atom": 113, "magnetic_order": "none"}, "notes_on_the_results": {"notes": ["By Löwdin's projections, Sb1's p orbital along the axis of Vzz holds 1.17 electrons, and the two across it 1.14 each on average; Sb2's p orbital along the axis of Vzz holds 1.19 electrons, and the two across it 1.17 each on average. These counts move charge from anions to cations, so they compare only between sites with like neighbours, and to about 0.03 electron. In our tests an imbalance of under 0.2 electron followed the gradient poorly.", "The gradient at Pd1, Pd2 and Pd3 is what is left of large parts that cancel. In our repeats of gradients over 0.3 × 10²¹ V/m² that passed our other checks, our DFT code's and VASP's sizes differed by over a quarter at 3 of 36 sites of Pd and 12 of 55 of Pt.", "At Sr, Rh, Pd1, Pd2 and Pd3, a coarser mesh of k-points may change the gradient by up to a quarter, or by 0.04 × 10²¹ V/m² where it is small."]}, "run_times": {"this_property": ["Our DFT code, r²SCAN single point with electric field gradients (10 atoms, 1,690 k-points): 22 s on 16 vCPUs (AMD EPYC).", "Our DFT code, r²SCAN single point with electric field gradients (10 atoms, 784 k-points): 53 s on 4 vCPUs (AMD EPYC).", "Our DFT code, r²SCAN single point (10 atoms, 384 k-points): 61 s on 4 vCPUs (Intel Xeon).", "Together these used 13 vCPU-minutes."]}}